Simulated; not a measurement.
{"formula": "Sr7CaMn4Fe4O24", "space_group": "R3m", "property": "orbital make-up of the electronic states", "method": {"name": "r²SCAN+U (U = 1.7 eV on Mn and 2.5 eV on Fe), with Löwdin's projections of the states", "program": "our DFT code", "known_error": "In our tests on eleven compounds of Cr to Ni, VASP's U, which acts on other orbitals than our DFT code's, gave the d states 1 to 9 points more of the valence edge, in one made the lowest empty state another band's, and moved the d states' centre up by up to 0.4 eV and the anion's p down by up to 0.6 in the five where those were compared, while another choice of orbitals often changes a share by 10 to 60% of itself."}, "notes": ["Our DFT code projects the states on free atoms' orbitals, made orthogonal by Löwdin's method, and our own script averages over energy, so counts and shares are approximate.", "A shell's centre is the mean energy of the middle 80% of its filled states, over all its element's atoms, and its marks are the means around their 10% and 90% points. Its count includes its share of the bonds, so a formally empty shell has one too.", "What a shell has below the lowest energy that is counted, as in the 2s bands of N, O and F, is left out, so its count can be short.", "Energies are from the Fermi level, and states are counted down to −12 eV. A shell may have gaps between its marks, so its centre is a mean and needn't be a level. Weight in a distant band can pull a mark far out, and the centre too.", "The U lowers the filled states of the shell that it acts on and raises the empty ones, so these figures depend on its size.", "Densities of states are of both spins, and are converged to about 5%, except beside narrow peaks and in dips. Those at the Fermi level are averaged over about 0.1 eV, so beside a steep edge they take in its tail.", "The rest of the states lies in shells that aren't named, such as most elements' outer s, or in no orbital, as between the atoms. Most metals' empty p shells aren't projected on, so their neighbours' counts and shares take in part of that weight.", "The empty d shells of Sr and Ca are projected on for the shares, and not for the counts.", "The d shells of Sr and Ca are wide enough to take in part of the neighbours' states, so their weight at the Fermi level can be too high.", "The remaining notes are on the crystal's structure and ground state.", "r²SCAN+U can choose the wrong magnetic order, or give one to a crystal that really has none."], "caution": "The crystal's structure or ground state is in some doubt; see the notes after the results.", "structure": {"cell": {"a": 10.822, "c": 13.254}, "sites": [["Sr", "3a", 0, 0, 0], ["Sr", "9b", 0.1663, 0.8337, 0.3326], ["Sr", "9b", 0.1671, 0.8329, 0.8331], ["Ca", "3a", 0, 0, 0.4961], ["Mn", "3a", 0, 0, 0.2497], ["Mn", "9b", 0.1672, 0.8328, 0.0829], ["Fe", "3a", 0, 0, 0.7485], ["Fe", "9b", 0.1661, 0.8339, 0.5825], ["O", "9b", 0.0817, 0.9183, 0.6657], ["O", "9b", 0.0831, 0.9169, 0.1674], ["O", "9b", 0.2514, 0.7486, 0.0018], ["O", "9b", 0.2507, 0.7493, 0.4982], ["O", "18c", 0.0012, 0.2513, 0.0001], ["O", "18c", 0.0864, 0.4185, 0.1658]], "relaxed_in": "r²SCAN+U (U = 1.7 eV on Mn and 2.5 eV on Fe)", "starting_structure": "a calculated one from the Materials Project"}, "values": {"filled_shells": {"Mn 3d": {"electrons_per_atom": 4.8, "centre_eV": -4.09, "lower_mark_eV": -5.4, "upper_mark_eV": -1.1}, "Fe 3d": {"electrons_per_atom": 5.6, "centre_eV": -5.82, "lower_mark_eV": -7.1, "upper_mark_eV": -2.0}, "O 2p": {"electrons_per_atom": 5.1, "centre_eV": -2.46, "lower_mark_eV": -5.3, "upper_mark_eV": -0.6}}, "states_at_the_fermi_level_per_eV_per_atom": 0.19, "mean_states_per_eV_per_atom_in_ranges_from_the_fermi_level": {"−1.5 to 0 eV": 0.87, "−0.3 to 0 eV": 0.36, "0 to 0.3 eV": 0.1, "0 to 1.5 eV": 0.077}, "shares_at_the_fermi_level_percent": {"O 2p": 89, "Fe 3d": 6, "Mn 3d": 2, "Sr 4d": 1, "the rest": 2}, "states_at_the_fermi_level_per_eV_per_atom_of_its_element": {"Sr 4d": 0.009, "Ca 3d": 0.01, "Mn 3d": 0.04, "Fe 3d": 0.12, "O 2p": 0.29}}, "ground_state": {"method": "r²SCAN+U", "program": "our DFT code", "energy_above_hull_meV_per_atom": 27, "magnetic_order": "ferrimagnetic"}, "notes_on_the_results": {"notes": ["Within 1.5 eV of the Fermi level the density of states, per eV and atom and averaged over about 0.1 eV, is highest (1.37) at −1.25 eV. It stays above half of that from −2.08 to −0.43 eV, which reaches beyond those 1.5 eV. Within 1.5 eV of the Fermi level it is lowest (0.017) at +0.75 eV.", "The remaining notes are on the crystal's structure and ground state.", "The electrons with a U may settle in several states, and this is the lowest that a search found in this cell.", "The crystal comes out as a metal with its U, which suits insulators: a U favours moments, and an order of charges or orbitals that would open a gap can be missed."]}, "run_times": {"this_property": ["Our DFT code, r²SCAN+U single point with density of states, 2 runs (40 atoms, 5×5×5 k-mesh, 9×9×9 k-mesh for the density of states, spin-polarised): 7.7 to 8.2 min each on 16 vCPUs (AMD EPYC).", "Of these, the runs added for the analysis of the shells (methods run: r²SCAN+U) used 2.2 vCPU-hours.", "Of these, the runs added for the analysis of the Fermi level (methods run: r²SCAN+U) used 2.0 vCPU-hours.", "A calculation may also rest on runs that weren't added for it."]}}